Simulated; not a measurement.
{"formula": "SrS", "space_group": "Fm-3m", "property": "the optical frequencies, with the atoms that move in each", "method": {"name": "lattice dynamics at Γ, starting from the crystal as relaxed in LDA", "program": "our DFT code", "run_in": "LDA", "as_run": ["Our DFT code calculated the vibrations at Γ by perturbation theory in LDA, for the relaxed crystal."], "in_general": "The harmonic frequencies at the zone centre of the primitive cell are calculated in the ground state's own method and magnetic order, for a metal or an insulator. They leave out the longitudinal shift, anharmonicity and the rest of the zone, so they can't show that a crystal is stable. Against 15 or more crystals' measurements, r²SCAN's and HSE06's highest frequency was typically 2 or 3% off, more if soft. Our DFT code gives the force constants, or VASP the forces on displaced atoms, from which our own scripts take them. The scripts impose the crystal's symmetry and the acoustic sum rule, and find the modes."}, "notes": ["Our DFT code calculated the vibrations at Γ by perturbation theory in LDA, for the relaxed crystal."], "structure": {"cell": {"a": 5.904}, "sites": [["Sr", "4a", 0, 0, 0], ["S", "4b", 0.5, 0.5, 0.5]], "relaxed_in": "LDA", "starting_structure": "a measured one from the Crystallography Open Database"}, "values": {"lowest_optical_vibration_at_Γ_in_cm⁻¹": 193, "highest_vibration_at_Γ_without_the_longitudinal_shift_in_cm⁻¹": 193}, "notes_on_the_results": {"notes": ["Optical vibrations at Γ in cm⁻¹: 193 (×3). Its kinetic energy is 73% S and 27% Sr. In a polar crystal these are the transverse frequencies.", "Each element's frequency in cm⁻¹, if one of its atoms moved in every primitive cell, all in step, with the other atoms held, as a root mean square over sites and directions: Sr 100 and S 166. The root mean square of all the frequencies at Γ, with the three acoustic ones as zero, is 137 cm⁻¹."]}, "run_times": {"this_calculation": ["Our DFT code, LDA DFPT Γ-point phonons with their ground state (2 atoms, 7×7×7 k-mesh): 2 s on 4 vCPUs (Intel Xeon)."]}}